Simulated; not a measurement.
{"formula": "Co3IrSb12", "space_group": "R-3", "property": "Mössbauer parameters", "of": {"nucleus": "121Sb"}, "method": {"name": "r²SCAN", "program": "dft", "known_error": "In our tests its isomer shifts missed 16 measured ones by 0.5 mm/s on average, and its quadrupole couplings missed 83 measured ones of various elements, three of them Sb's, by 10% in the median."}, "notes": ["The parameters are for atoms at rest. Velocities are for the γ ray of 37.13 keV. The coupling is eQVzz, for the ground level's tabulated quadrupole moment Q of −543 mb (Stone, IAEA, INDC(NDS)-0833, 2021). A site's number counts its element's sites in the structure's order.", "The isomer shift is against InSb, from the density at the nucleus by a straight line that is fitted to the measured shifts of 16 sites. In our tests that line put InSb itself at +0.47 mm/s, and not at zero. How well it ranks similar crystals hasn't been tested.", "Spin–orbit coupling is left out, which can move the gradients at and beside Ir and Sb. In our tests it moved some heavy elements' by next to nothing, and Bi's in Bi₂Se₃ by over half.", "The remaining notes are on the crystal's structure and ground state.", "r²SCAN puts the magnetic metals Cr, Fe and Co too low in energy beside many of their compounds, so one that has been made can seem unstable, most of all where that element is among its competing phases."], "caution": "The crystal's structure or ground state is in some doubt; see the notes after the results.", "values": {"sites": {"Sb1": {"isomer_shift_mm_per_s": -0.35, "quadrupole_coupling_mm_per_s": 7.78, "Vzz_1e21_V_per_m2": -17.8, "asymmetry": 0.75, "Vzz_axis": "at 29° to its shortest bond (to Co)"}, "Sb2": {"isomer_shift_mm_per_s": -0.63, "quadrupole_coupling_mm_per_s": 7.23, "Vzz_1e21_V_per_m2": -16.5, "asymmetry": 0.56, "Vzz_axis": "at 26° to its shortest bond (to Co)"}}, "mean_isomer_shift_mm_per_s": -0.49}, "structure": {"cell": {"a": 12.934, "c": 7.879}, "sites": [["Co", "9d", 0.5, 0, 0.5], ["Ir", "3b", 0, 0, 0.5], ["Sb", "18f", 0.0065, 0.1753, 0.3245], ["Sb", "18f", 0.0583, 0.783, 0.117]], "relaxed_in": "r²SCAN", "starting_structure": "a guess, made by putting other elements into another crystal's structure, and relaxing or resizing it with learned potentials"}, "ground_state": {"method": "r²SCAN", "program": "dft", "energy_above_hull_meV_per_atom": 6, "magnetic_order": "none"}, "notes_on_the_results": {"notes": ["By Löwdin's projections, Sb1's valence shell holds 1.69 s and 3.29 p electrons, of which the p orbital along the axis of Vzz holds 1.20 electrons, and the two across it 1.05 each on average; Sb2's valence shell holds 1.71 s and 3.31 p electrons, of which the p orbital along the axis of Vzz holds 1.21 electrons, and the two across it 1.05 each on average. These counts move charge from anions to cations, so they compare only between sites with like neighbours, and to about 0.03 electron. In our tests an imbalance of under 0.2 electron followed the gradient poorly. In a few test crystals an s electron was worth about −19 mm/s of shift, and a p electron +1.", "The remaining notes are on the crystal's structure and ground state.", "In r²SCAN, a gap as narrow as this crystal's is often half the real one, or less."]}, "run_times": {"this_property": ["r²SCAN single point with electric field gradients (16 atoms, 5×5×5 k-mesh): 47 s on 4 vCPUs (Intel Xeon).", "r²SCAN single point (16 atoms, 5×5×5 k-mesh): 50 s on 4 vCPUs (Intel Xeon).", "Together these used 6.5 vCPU-minutes."]}}